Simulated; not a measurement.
{"formula": "HgCd2Te2Se", "space_group": "Cmc2_1", "property": "band gap under pressure", "method": {"name": "r²SCAN+rVV10, from cells of slightly less and more volume with the shape and atoms relaxed, at 0 K", "program": "dft", "known_error": "In our tests of r²SCAN on nine mostly stiff crystals without moments, the gap's dE/d ln V was on average 1.0 eV from the measured one and its dE/dP 7 meV per GPa, though a soft crystal's error per GPa can be many times that."}, "notes": ["The slopes leave out spin–orbit coupling, which can change them.", "The remaining notes are on the crystal's structure and ground state.", "Without spin–orbit coupling, a narrow gap in r²SCAN+rVV10 of a compound of Sb, Te, Hg or Tl can be too wide as well as too narrow.", "With spin–orbit coupling a gap in r²SCAN+rVV10 is usually too narrow, so it needn't be nearer the real one than the gap without."], "structure": {"cell": {"a": 13.528, "b": 7.801, "c": 7.404}, "sites": [["Hg", "4a", 0, 0.1631, 0], ["Cd", "8b", 0.158, 0.3232, 0.4751], ["Te", "8b", 0.1656, 0.3336, 0.8561], ["Se", "4a", 0, 0.1575, 0.361]], "relaxed_in": "r²SCAN+rVV10", "starting_structure": "a calculated one from the Alexandria database"}, "values": {"gap_slope_with_pressure_meV_per_GPa": 56.7, "gap_slope_with_log_volume_eV": -2.58, "least_direct_gap_slope_with_log_volume_eV": -2.58, "hydrostatic_bulk_modulus_GPa": 45.4}, "ground_state": {"method": "r²SCAN+rVV10", "program": "dft", "energy_above_hull_meV_per_atom": 35, "band_gap_eV": 0.59, "band_gap_with_spin_orbit_eV": 0.4, "magnetic_order": "none"}, "notes_on_the_results": {"notes": ["With 2% less and more volume (steps of 0.02 in ln V), and the shape and atoms relaxed, the pressure changes by +0.95 and −0.87 GPa, which is a bulk modulus of 45.4 GPa. Each 1% of volume changes a by 0.35%, b by 0.35% and c by 0.30%.", "The r²SCAN+rVV10 gap changes by +52 meV when squeezed and by −51 meV when stretched, so dE/d ln V is −2.58 eV and dE/dP is 56.7 meV per GPa.", "The gap stays direct, so the least direct gap has nearly the same slope."]}, "run_times": {"this_property": ["r²SCAN+rVV10 relaxation in a fixed cell, 6 runs (12 atoms, 5×5×5 k-mesh): from 19 s (1 step) to 83 s (4 steps) on 16 vCPUs, summing to 4.3 min.", "r²SCAN+rVV10 single point with band energies, 3 runs (12 atoms, 72 k-points, bands at 39 k-points): 18 to 25 s each on 16 vCPUs (AMD EPYC), summing to 66 s.", "Together these used 86 vCPU-minutes."]}}